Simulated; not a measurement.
{"material": "amorphous Zr₀.₆Mg₀.₄O₁.₆ on Si", "family": "amorphous insulators on silicon, germanium and other cubic channels", "design": {"channel": "Si", "host": "Zr", "guest": "Mg", "share": 0.4, "nitrogen": 0}, "what": "one periodic stack of amorphous Zr₀.₆Mg₀.₄O₁.₆ and Si(001), with two interfaces", "formula": "Mg18Zr27O88Si88", "method": "A stack is periodic, with two abrupt interfaces on Si(001), and has no native oxide, interlayer, hydrogen or fixed charge. The insulator has just enough extra anions to take the electrons of the faces' cut bonds. The insulator was melted and quenched between the faces by the learned potential PET-MAD, with every mass set to 25 u, under restraints that keep the channel whole, its back bonds free of anions, the anions apart and the film unpolarised. Then r²SCAN relaxed it for up to about eight steps at one k-point, with the channel's inner planes held, and lined up the two sides by the potentials at their atoms. The insulator's edges are medians over 6 cells of the glass alone, which PET-MAD quenched and r²SCAN relaxed. They are from PBE0 with 1/ε∞ of exact exchange, in one snapshot of PET-MAD's zero-point and 300 K vibrations. The channel's edges are HSE06's at r²SCAN's lattice, with the valence edge raised as spin–orbit coupling raises r²SCAN's. The code is our DFT code, but for the channel's lattice and spin–orbit shift and the glass's ε∞, which are VASP's.", "check_against_measurements": {"summary": "This method failed its check, against internal photoemission from one group on 12 channels and photoemission from seven groups on silicon. Between channels, a change in the insulator's conduction edge over the channel's valence edge was 0.68 eV off (root mean square), where 0.5 was allowed and predicting no change gives 0.70. A change of insulator was 0.69 eV off for electrons, against 0.64, and 0.87 for holes, against 0.92. Without silica, both were about twice as far off as predicting no change. Against internal photoemission, the conduction edges of insulators other than silica lay 0.5 eV too low on silicon, on average, and 0.5 eV too high on germanium. Barriers for holes were 0.7 eV too high on average, and Al₂O₃'s and HfO₂'s on silicon 0.9 to 2.3 eV too high. Nine of the alloy channels weren't compared, SiGe among them. The channel's gap, which the barrier for electrons subtracts, is unchecked, as are the density, the permittivity and the bonds.", "properties": {}}, "caveats": ["The potential feels no long-range field, and it sets where the ions near the interface end up, and so the interface's dipole. Melting eight pairs again in r²SCAN moved their mean barriers by up to 0.7 eV, and the standard errors leave that out.", "A stack has a gap if r²SCAN gives it over 0.3 eV at its one k-point. The others are averaged in, and the mean is unsound if they are the majority.", "By our own rule, a cell is partly crystallised if its cations' strongest Bragg peak is over half a perfect crystal's. Glassy ones have 0.15 to 0.4 of it, and some lie between.", "The hybrid's gaps of these glasses can miss those of real films by about 2 eV either way. Silica's is 9.9 eV against a measured 8.9 (Afanas'ev and Stesmans, 2000)."], "why_null": "On silicon, melts by this potential put the conduction edges of Al₂O₃, AlN and ZrO₂ 0.9 to 1.7 eV below those from internal photoemission, so such melts' barriers are left null where the cations are mostly Al or mostly Zr.", "against_photoemission": "This very pair wasn't compared. In the check's ZrO₂ on Si, the insulator's conduction edge over the channel's valence edge is 0.57 eV below the median of 3 series of measurements (whose values span 1.0 eV), and the barrier for holes is 0.30 eV above the median of 3 series of measurements (whose values span 0.6 eV). This design may miss by another amount.", "this_stack": {"electron_barrier_ev": null, "hole_barrier_ev": null, "r2scan_gap_at_one_k_point_ev": 1.216}, "mean_of_all_stacks": {"electron_barrier_ev": null, "hole_barrier_ev": null, "percent_with_a_gap": 100.0}, "partly_crystallised": false, "strongest_bragg_peak_of_the_cations": 0.241, "mean_atom_of_the_channel_faces": {"bonds_to_insulator_anions": 2.0, "bonds_to_insulator_cations": 0.0, "bonds_along_the_face": 0.0, "share_with_under_four_bonds": 0.0}, "largest_force_left_ev_angstrom": 0.066, "quench_ps": 14.1, "structure_from_learned_potential": {"lattice_angstrom": [[10.88, 0.0, 0.0], [0.0, 10.88, 0.0], [0.0, 0.0, 29.992]], "sites_fractional": [["Si", 0.0223, 0.0571, 0.4624], ["Si", 0.2591, 0.232, 0.4528], ["Si", 0.0041, 0.4726, 0.4612], ["Si", 0.2682, 0.7914, 0.4474], ["Si", 0.4812, 0.9832, 0.4475], ["Si", 0.7761, 0.2852, 0.4557], ["Si", 0.5082, 0.5446, 0.4527], ["Si", 0.735, 0.729, 0.4579], ["Si", 0.1388, 0.3759, 0.4104], ["Si", 0.3811, 0.1246, 0.4026], ["Si", 0.1146, 0.8979, 0.4114], ["Si", 0.3756, 0.6446, 0.404], ["Si", 0.6252, 0.3898, 0.412], ["Si", 0.8792, 0.1405, 0.4104], ["Si", 0.6342, 0.8729, 0.4096], ["Si", 0.8856, 0.6208, 0.4153], ["Si", 0.0076, 0.256, 0.3633], ["Si", 0.2465, 0.0021, 0.3615], ["Si", 0.0002, 0.7541, 0.3668], ["Si", 0.2539, 0.5047, 0.3633], ["Si", 0.508, 0.2585, 0.3633], ["Si", 0.7563, 0.0051, 0.3653], ["Si", 0.5086, 0.7584, 0.3607], ["Si", 0.7556, 0.5061, 0.3649], ["Si", 0.125, 0.125, 0.3174], ["Si", 0.375, 0.375, 0.3174], ["Si", 0.125, 0.625, 0.3174], ["Si", 0.375, 0.875, 0.3174], ["Si", 0.625, 0.125, 0.3174], ["Si", 0.875, 0.375, 0.3174], ["Si", 0.625, 0.625, 0.3174], ["Si", 0.875, 0.875, 0.3174], ["Si", 0.0, 0.0, 0.2721], ["Si", 0.25, 0.25, 0.2721], ["Si", 0.0, 0.5, 0.2721], ["Si", 0.25, 0.75, 0.2721], ["Si", 0.5, 0.0, 0.2721], ["Si", 0.75, 0.25, 0.2721], ["Si", 0.5, 0.5, 0.2721], ["Si", 0.75, 0.75, 0.2721], ["Si", 0.125, 0.375, 0.2267], ["Si", 0.375, 0.125, 0.2267], ["Si", 0.125, 0.875, 0.2267], ["Si", 0.375, 0.625, 0.2267], ["Si", 0.625, 0.375, 0.2267], ["Si", 0.875, 0.125, 0.2267], ["Si", 0.625, 0.875, 0.2267], ["Si", 0.875, 0.625, 0.2267], ["Si", 0.0, 0.25, 0.1814], ["Si", 0.25, 0.0, 0.1814], ["Si", 0.0, 0.75, 0.1814], ["Si", 0.25, 0.5, 0.1814], ["Si", 0.5, 0.25, 0.1814], ["Si", 0.75, 0.0, 0.1814], ["Si", 0.5, 0.75, 0.1814], ["Si", 0.75, 0.5, 0.1814], ["Si", 0.125, 0.125, 0.136], ["Si", 0.375, 0.375, 0.136], ["Si", 0.125, 0.625, 0.136], ["Si", 0.375, 0.875, 0.136], ["Si", 0.625, 0.125, 0.136], ["Si", 0.875, 0.375, 0.136], ["Si", 0.625, 0.625, 0.136], ["Si", 0.875, 0.875, 0.136], ["Si", 0.0, 0.0012, 0.0905], ["Si", 0.2501, 0.2471, 0.0887], ["Si", 0.0023, 0.5015, 0.0897], ["Si", 0.254, 0.7407, 0.0899], ["Si", 0.4997, 0.0011, 0.0888], ["Si", 0.7494, 0.2445, 0.09], ["Si", 0.5007, 0.4997, 0.0888], ["Si", 0.7509, 0.745, 0.09], ["Si", 0.1275, 0.3775, 0.0437], ["Si", 0.3708, 0.1195, 0.0403], ["Si", 0.1218, 0.8658, 0.0486], ["Si", 0.3753, 0.6175, 0.0396], ["Si", 0.6228, 0.3665, 0.0446], ["Si", 0.8722, 0.1194, 0.0427], ["Si", 0.623, 0.8676, 0.0452], ["Si", 0.8723, 0.6181, 0.0427], ["Si", 0.9812, 0.2699, 0.0018], ["Si", 0.2641, 0.9577, 0.001], ["Si", 0.9812, 0.7654, 0.0007], ["Si", 0.2687, 0.4713, 0.992], ["Si", 0.4811, 0.2646, 0.9964], ["Si", 0.7679, 0.9642, 0.9994], ["Si", 0.4847, 0.7651, 0.9966], ["Si", 0.7688, 0.4656, 0.9995], ["O", 0.9714, 0.9758, 0.8889], ["O", 0.06, 0.3011, 0.5827], ["O", 0.0805, 0.4838, 0.8541], ["O", 0.1537, 0.6421, 0.7184], ["O", 0.226, 0.9304, 0.8571], ["O", 0.3511, 0.9358, 0.6007], ["Zr", 0.7586, 0.8294, 0.5675], ["O", 0.8767, 0.3676, 0.9845], ["O", 0.0718, 0.1827, 0.856], ["O", 0.3086, 0.6449, 0.8209], ["Mg", 0.5958, 0.0891, 0.9138], ["O", 0.1909, 0.4061, 0.6588], ["O", 0.6416, 0.7032, 0.7542], ["O", 0.3364, 0.2605, 0.4999], ["Mg", 0.1033, 0.872, 0.8112], ["Zr", 0.4075, 0.8055, 0.8452], ["Zr", 0.529, 0.2378, 0.5214], ["O", 0.7236, 0.4984, 0.8585], ["Zr", 0.544, 0.5608, 0.5563], ["O", 0.9656, 0.0595, 0.5124], ["O", 0.7102, 0.9869, 0.9491], ["O", 0.5334, 0.2239, 0.9477], ["Mg", 0.9218, 0.9475, 0.6445], ["O", 0.3776, 0.8844, 0.4667], ["O", 0.4559, 0.4871, 0.8979], ["Mg", 0.6752, 0.1243, 0.606], ["O", 0.4879, 0.4676, 0.7845], ["Mg", 0.6968, 0.3137, 0.8372], ["O", 0.7559, 0.135, 0.7824], ["O", 0.1288, 0.6682, 0.5843], ["O", 0.7442, 0.2612, 0.7003], ["O", 0.5719, 0.3837, 0.5556], ["Mg", 0.3187, 0.0608, 0.7484], ["O", 0.0893, 0.8603, 0.6616], ["O", 0.2954, 0.3727, 0.8464], ["O", 0.8097, 0.0055, 0.5886], ["O", 0.4289, 0.514, 0.4972], ["O", 0.697, 0.6496, 0.5848], ["O", 0.5089, 0.9625, 0.8755], ["O", 0.7107, 0.4062, 0.772], ["O", 0.3035, 0.7357, 0.6488], ["Zr", 0.2375, 0.6054, 0.5362], ["Zr", 0.0808, 0.4697, 0.71], ["O", 0.5257, 0.206, 0.745], ["O", 0.8147, 0.711, 0.8967], ["Zr", 0.604, 0.5895, 0.9072], ["O", 0.3888, 0.9486, 0.6968], ["O", 0.2026, 0.7332, 0.4898], ["Mg", 0.9967, 0.706, 0.6621], ["Mg", 0.4217, 0.3038, 0.9], ["O", 0.7433, 0.0897, 0.8703], ["O", 0.278, 0.1811, 0.7964], ["O", 0.2728, 0.4564, 0.5761], ["O", 0.942, 0.9334, 0.7905], ["Zr", 0.7999, 0.8167, 0.7633], ["Zr", 0.1313, 0.3193, 0.8101], ["O", 0.3773, 0.8679, 0.9856], ["O", 0.8022, 0.2534, 0.602], ["O", 0.5165, 0.052, 0.4936], ["O", 0.1714, 0.9345, 0.7535], ["Zr", 0.9078, 0.1074, 0.8318], ["Zr", 0.1335, 0.2227, 0.6495], ["Zr", 0.3407, 0.5607, 0.7562], ["Mg", 0.1947, 0.8288, 0.6075], ["Mg", 0.3695, 0.4409, 0.639], ["Mg", 0.8365, 0.3668, 0.653], ["O", 0.9667, 0.5283, 0.6535], ["O", 0.4746, 0.2852, 0.6573], ["Mg", 0.2313, 0.2938, 0.5548], ["O", 0.0095, 0.1763, 0.7727], ["O", 0.0536, 0.7275, 0.9554], ["O", 0.4003, 0.6993, 0.5549], ["O", 0.593, 0.7719, 0.6668], ["O", 0.8408, 0.6562, 0.801], ["Mg", 0.4232, 0.293, 0.7983], ["O", 0.1456, 0.1439, 0.4698], ["O", 0.3727, 0.3634, 0.981], ["O", 0.9836, 0.302, 0.6915], ["O", 0.2506, 0.1399, 0.6904], ["O", 0.5471, 0.7217, 0.9502], ["Mg", 0.4565, 0.9711, 0.5484], ["Zr", 0.1487, 0.815, 0.9076], ["Zr", 0.134, 0.1157, 0.9133], ["O", 0.6455, 0.9385, 0.7534], ["O", 0.7034, 0.5087, 0.9542], ["O", 0.0504, 0.2128, 0.9585], ["Zr", 0.6478, 0.57, 0.7985], ["O", 0.221, 0.4139, 0.7571], ["Zr", 0.2625, 0.5343, 0.8766], ["O", 0.8618, 0.7807, 0.6231], ["O", 0.2202, 0.5096, 0.943], ["O", 0.5844, 0.8697, 0.5735], ["O", 0.8726, 0.2908, 0.8287], ["Zr", 0.6897, 0.0869, 0.7137], ["O", 0.8552, 0.7266, 0.7072], ["O", 0.0895, 0.5024, 0.5041], ["O", 0.5343, 0.2142, 0.8458], ["O", 0.7058, 0.2263, 0.4985], ["O", 0.7891, 0.7924, 0.5027], ["O", 0.5536, 0.6893, 0.847], ["Zr", 0.5646, 0.3659, 0.7091], ["O", 0.4877, 0.5728, 0.618], ["Zr", 0.4588, 0.7675, 0.6181], ["O", 0.5156, 0.1344, 0.5749], ["Zr", 0.9324, 0.1602, 0.5712], ["O", 0.4312, 0.9555, 0.7985], ["Mg", 0.0153, 0.0219, 0.7381], ["O", 0.8899, 0.3748, 0.4738], ["O", 0.8772, 0.867, 0.9819], ["Zr", 0.611, 0.0275, 0.8176], ["Zr", 0.8649, 0.2986, 0.7558], ["O", 0.3056, 0.7284, 0.8994], ["O", 0.3761, 0.7382, 0.7437], ["O", 0.5929, 0.0596, 0.6584], ["O", 0.4266, 0.4926, 0.7016], ["Mg", 0.5202, 0.8302, 0.7257], ["Mg", 0.3437, 0.0732, 0.8464], ["O", 0.7012, 0.4828, 0.6741], ["Zr", 0.2408, 0.818, 0.7057], ["O", 0.2762, 0.1903, 0.6058], ["Mg", 0.097, 0.4857, 0.6057], ["O", 0.0219, 0.0872, 0.6231], ["O", 0.9906, 0.4306, 0.7683], ["Zr", 0.9192, 0.5989, 0.8558], ["O", 0.0509, 0.738, 0.8561], ["O", 0.6237, 0.6303, 0.4756], ["O", 0.733, 0.8851, 0.8322], ["O", 0.8568, 0.0023, 0.7036], ["Zr", 0.4024, 0.103, 0.6463], ["O", 0.1836, 0.9649, 0.9531], ["Zr", 0.7316, 0.6569, 0.6581], ["Zr", 0.804, 0.8956, 0.8961], ["O", 0.3011, 0.1645, 0.9022]]}, "structure_after_r2scan": {"lattice_angstrom": [[10.88, 0.0, 0.0], [0.0, 10.88, 0.0], [0.0, 0.0, 29.992]], "sites_fractional": [["Si", 0.019, 0.0574, 0.4616], ["Si", 0.2556, 0.2299, 0.4519], ["Si", 0.0005, 0.4698, 0.46], ["Si", 0.2657, 0.7928, 0.4472], ["Si", 0.4795, 0.9819, 0.4471], ["Si", 0.7714, 0.2864, 0.456], ["Si", 0.5029, 0.5454, 0.4524], ["Si", 0.73, 0.7277, 0.4573], ["Si", 0.1362, 0.3744, 0.4099], ["Si", 0.3795, 0.1234, 0.4024], ["Si", 0.1119, 0.8986, 0.4115], ["Si", 0.3716, 0.6451, 0.4038], ["Si", 0.6209, 0.3905, 0.4124], ["Si", 0.8751, 0.141, 0.4108], ["Si", 0.6321, 0.872, 0.4093], ["Si", 0.8834, 0.6208, 0.4158], ["Si", 0.0056, 0.254, 0.363], ["Si", 0.2448, 0.0008, 0.3613], ["Si", 0.9994, 0.7533, 0.3666], ["Si", 0.2524, 0.5033, 0.3629], ["Si", 0.5071, 0.2576, 0.3632], ["Si", 0.7553, 0.0043, 0.3649], ["Si", 0.5068, 0.7572, 0.3605], ["Si", 0.7544, 0.5055, 0.365], ["Si", 0.125, 0.125, 0.3174], ["Si", 0.375, 0.375, 0.3174], ["Si", 0.125, 0.625, 0.3174], ["Si", 0.375, 0.875, 0.3174], ["Si", 0.625, 0.125, 0.3174], ["Si", 0.875, 0.375, 0.3174], ["Si", 0.625, 0.625, 0.3174], ["Si", 0.875, 0.875, 0.3174], ["Si", 0.0, 0.0, 0.2721], ["Si", 0.25, 0.25, 0.2721], ["Si", 0.0, 0.5, 0.2721], ["Si", 0.25, 0.75, 0.2721], ["Si", 0.5, 0.0, 0.2721], ["Si", 0.75, 0.25, 0.2721], ["Si", 0.5, 0.5, 0.2721], ["Si", 0.75, 0.75, 0.2721], ["Si", 0.125, 0.375, 0.2267], ["Si", 0.375, 0.125, 0.2267], ["Si", 0.125, 0.875, 0.2267], ["Si", 0.375, 0.625, 0.2267], ["Si", 0.625, 0.375, 0.2267], ["Si", 0.875, 0.125, 0.2267], ["Si", 0.625, 0.875, 0.2267], ["Si", 0.875, 0.625, 0.2267], ["Si", 0.0, 0.25, 0.1814], ["Si", 0.25, 0.0, 0.1814], ["Si", 0.0, 0.75, 0.1814], ["Si", 0.25, 0.5, 0.1814], ["Si", 0.5, 0.25, 0.1814], ["Si", 0.75, 0.0, 0.1814], ["Si", 0.5, 0.75, 0.1814], ["Si", 0.75, 0.5, 0.1814], ["Si", 0.125, 0.125, 0.136], ["Si", 0.375, 0.375, 0.136], ["Si", 0.125, 0.625, 0.136], ["Si", 0.375, 0.875, 0.136], ["Si", 0.625, 0.125, 0.136], ["Si", 0.875, 0.375, 0.136], ["Si", 0.625, 0.625, 0.136], ["Si", 0.875, 0.875, 0.136], ["Si", 0.0025, 0.9992, 0.0913], ["Si", 0.2505, 0.2465, 0.0889], ["Si", 0.0032, 0.4992, 0.0908], ["Si", 0.2558, 0.74, 0.0903], ["Si", 0.4993, 0.9986, 0.0885], ["Si", 0.7508, 0.2431, 0.091], ["Si", 0.5006, 0.4993, 0.0888], ["Si", 0.7494, 0.7456, 0.0903], ["Si", 0.1258, 0.3754, 0.0442], ["Si", 0.3678, 0.1162, 0.0404], ["Si", 0.122, 0.8622, 0.0493], ["Si", 0.3753, 0.6179, 0.039], ["Si", 0.6209, 0.3617, 0.0461], ["Si", 0.8763, 0.1192, 0.0446], ["Si", 0.6217, 0.8654, 0.0437], ["Si", 0.8715, 0.615, 0.0454], ["Si", 0.9816, 0.2672, 0.0019], ["Si", 0.2604, 0.9548, 0.0008], ["Si", 0.9791, 0.7599, 0.0034], ["Si", 0.2657, 0.4709, 0.994], ["Si", 0.477, 0.2628, 0.9975], ["Si", 0.7731, 0.9665, 0.0027], ["Si", 0.482, 0.7637, 0.9936], ["Si", 0.7691, 0.4619, 0.0037], ["O", 0.948, 0.9681, 0.8898], ["O", 0.0485, 0.3042, 0.5818], ["O", 0.0725, 0.4763, 0.8546], ["O", 0.1081, 0.6562, 0.7149], ["O", 0.186, 0.94, 0.8615], ["O", 0.3394, 0.9373, 0.6], ["Zr", 0.748, 0.829, 0.5669], ["O", 0.8754, 0.3657, 0.9861], ["O", 0.0684, 0.1674, 0.8526], ["O", 0.3274, 0.641, 0.8277], ["Mg", 0.6112, 0.0989, 0.9172], ["O", 0.1826, 0.4109, 0.6589], ["O", 0.6226, 0.6957, 0.759], ["O", 0.3331, 0.2623, 0.4987], ["Mg", 0.0981, 0.8588, 0.8099], ["Zr", 0.4332, 0.7951, 0.8639], ["Zr", 0.5232, 0.2353, 0.5209], ["O", 0.7245, 0.4814, 0.8606], ["Zr", 0.5341, 0.5593, 0.5563], ["O", 0.9617, 0.0577, 0.5119], ["O", 0.7219, 0.001, 0.9529], ["O", 0.5258, 0.2249, 0.9479], ["Mg", 0.9032, 0.9501, 0.6433], ["O", 0.3757, 0.8843, 0.4673], ["O", 0.4509, 0.4766, 0.8993], ["Mg", 0.6641, 0.1227, 0.6063], ["O", 0.4882, 0.4553, 0.7904], ["Mg", 0.7103, 0.2931, 0.8388], ["O", 0.7453, 0.1305, 0.7825], ["O", 0.1205, 0.6702, 0.5816], ["O", 0.7356, 0.2482, 0.6984], ["O", 0.5556, 0.3818, 0.5565], ["Mg", 0.2926, 0.0682, 0.7415], ["O", 0.0708, 0.8675, 0.6625], ["O", 0.2848, 0.3658, 0.8471], ["O", 0.7988, 0.006, 0.5871], ["O", 0.4217, 0.5183, 0.4971], ["O", 0.689, 0.6465, 0.5828], ["O", 0.5719, 0.936, 0.8856], ["O", 0.7116, 0.3964, 0.7713], ["O", 0.2866, 0.7368, 0.6474], ["Zr", 0.2301, 0.6045, 0.5346], ["Zr", 0.0706, 0.4737, 0.7094], ["O", 0.5173, 0.1991, 0.7437], ["O", 0.8082, 0.7049, 0.8975], ["Zr", 0.6054, 0.5704, 0.9087], ["O", 0.3751, 0.9453, 0.6975], ["O", 0.1994, 0.7369, 0.4901], ["Mg", 0.9769, 0.7086, 0.667], ["Mg", 0.4129, 0.2898, 0.8975], ["O", 0.7405, 0.1151, 0.8692], ["O", 0.2687, 0.1803, 0.7917], ["O", 0.266, 0.4588, 0.5765], ["O", 0.9389, 0.9145, 0.7862], ["Zr", 0.7841, 0.8132, 0.7624], ["Zr", 0.11, 0.3199, 0.8112], ["O", 0.3774, 0.8708, 0.9841], ["O", 0.7894, 0.253, 0.6004], ["O", 0.5163, 0.0504, 0.4934], ["O", 0.1667, 0.9327, 0.7537], ["Zr", 0.9011, 0.0875, 0.8291], ["Zr", 0.1211, 0.2276, 0.6458], ["Zr", 0.3474, 0.5516, 0.7636], ["Mg", 0.1766, 0.8306, 0.6072], ["Mg", 0.3614, 0.4435, 0.6398], ["Mg", 0.828, 0.3635, 0.6514], ["O", 0.954, 0.5293, 0.6524], ["O", 0.4646, 0.2841, 0.6555], ["Mg", 0.2215, 0.2995, 0.5524], ["O", 0.9982, 0.1576, 0.7679], ["O", 0.0452, 0.7193, 0.9571], ["O", 0.393, 0.6982, 0.5563], ["O", 0.5775, 0.7649, 0.6682], ["O", 0.8314, 0.6521, 0.8019], ["Mg", 0.4193, 0.2813, 0.7981], ["O", 0.1434, 0.1425, 0.4705], ["O", 0.3699, 0.3635, 0.9849], ["O", 0.975, 0.3034, 0.6894], ["O", 0.2387, 0.1411, 0.6854], ["O", 0.5324, 0.7212, 0.9439], ["Mg", 0.4477, 0.9675, 0.5468], ["Zr", 0.1298, 0.8114, 0.9081], ["Zr", 0.1235, 0.1064, 0.912], ["O", 0.6221, 0.9335, 0.7568], ["O", 0.6992, 0.5098, 0.9597], ["O", 0.0461, 0.211, 0.9576], ["Zr", 0.6514, 0.5553, 0.7992], ["O", 0.2093, 0.4298, 0.7596], ["Zr", 0.2607, 0.5272, 0.8782], ["O", 0.8455, 0.7808, 0.6236], ["O", 0.2176, 0.5046, 0.9442], ["O", 0.574, 0.8685, 0.5752], ["O", 0.887, 0.2813, 0.8249], ["Zr", 0.6672, 0.0794, 0.715], ["O", 0.8277, 0.719, 0.7071], ["O", 0.0873, 0.4981, 0.5031], ["O", 0.5253, 0.201, 0.846], ["O", 0.7028, 0.2291, 0.4997], ["O", 0.7805, 0.7937, 0.5024], ["O", 0.568, 0.6788, 0.8514], ["Zr", 0.5586, 0.3578, 0.706], ["O", 0.4839, 0.5738, 0.6198], ["Zr", 0.4456, 0.7682, 0.6185], ["O", 0.5046, 0.1313, 0.5745], ["Zr", 0.9196, 0.1624, 0.5691], ["O", 0.4257, 0.9403, 0.8195], ["Mg", 0.0036, 0.0035, 0.7339], ["O", 0.8865, 0.3741, 0.4744], ["O", 0.8755, 0.8623, 0.9864], ["Zr", 0.6034, 0.0274, 0.8221], ["Zr", 0.8616, 0.284, 0.7526], ["O", 0.2917, 0.7308, 0.9039], ["O", 0.3545, 0.7247, 0.7417], ["O", 0.5777, 0.0566, 0.6578], ["O", 0.4229, 0.4845, 0.7057], ["Mg", 0.5039, 0.8171, 0.7271], ["Mg", 0.3008, 0.0673, 0.8408], ["O", 0.6917, 0.4748, 0.6728], ["Zr", 0.2248, 0.8115, 0.7054], ["O", 0.2647, 0.1922, 0.6025], ["Mg", 0.0862, 0.4934, 0.6054], ["O", 0.0061, 0.0916, 0.6225], ["O", 0.9825, 0.4221, 0.7666], ["Zr", 0.9131, 0.5938, 0.8562], ["O", 0.0471, 0.7259, 0.855], ["O", 0.6186, 0.6299, 0.4754], ["O", 0.7485, 0.9026, 0.8307], ["O", 0.8339, 0.9883, 0.7044], ["Zr", 0.3891, 0.0993, 0.6424], ["O", 0.1746, 0.9608, 0.9544], ["Zr", 0.7141, 0.6498, 0.6551], ["Zr", 0.7792, 0.8879, 0.8974], ["O", 0.2921, 0.1524, 0.9002]]}, "definitions": "The barrier for holes is the channel's valence edge less the insulator's, and that for electrons is the insulator's conduction edge less the channel's. By our own rule, the glass's valence edge passes over one filled level for every 20 anions, which in oxides usually puts it 0.2 to 0.7 eV under the highest, and with nitrogen can put it further. Its conduction edge passes over up to as many empty levels that are spread over fewer than ten atoms.", "run_times": ["r²SCAN and HSE06 on the channel's crystal in our DFT code (8 atoms): 26 s on 16 vCPUs (Intel Xeon).", "melt, quench and vibrations of the glass with PET-MAD, 6 runs (104 atoms): 2,075 to 2,590 s each on 4 vCPUs (AMD EPYC).", "r²SCAN relaxation of the glass in our DFT code, 6 runs (104 atoms): 105 to 315 s each on 16 vCPUs (AMD EPYC, Intel Xeon).", "levels of the glass in our DFT code, once with HSE06 and twice with dielectric-dependent PBE0, 6 runs (104 atoms): 206 to 474 s each on 16 vCPUs (AMD EPYC, Intel Xeon).", "melt and quench of the insulator on the channel with PET-MAD, 10 runs (221 atoms): 810 to 1,587 s each on 16 vCPUs (AMD EPYC, Intel Xeon).", "r²SCAN relaxation of the stack in our DFT code, 10 runs (221 atoms): 81 to 308 s each on 16 vCPUs (AMD EPYC, Intel Xeon)."]}